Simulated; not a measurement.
{"step": "CH3C(CH2)CH3* → CH3C(CH2)CH2* + H*", "face": "Mo(111)", "about": "Part of a network of reactions for the thermal atomic layer deposition of Mo on itself. The slab was cut from the crystal at rev-vdW-DF2's lattice (a = 3.149 Å), and is 9.7 Å thick, with its lowest 50% of atoms held. In rev-vdW-DF2 its surface energy is 8% above that of the lowest face that was tried, (110). In rev-vdW-DF2's tests of this slab with Cl, CO and an adatom, a finer k-mesh than the energies' moved an energy of adsorption by up to 0.03 eV (1.5%), a wider cell (where the site was the same) by 0.010 eV (0.6%), and more held layers by 0.06 eV (3.7%), where the percentages are of those energies' mean size.", "method": "Plane-wave PAW DFT in our DFT code. rev-vdW-DF2 made the structures and vibrations, from starts that learned potentials proposed, and r²SCAN+rVV10, optB88-vdW and RPBE are single points on those structures. optB88-vdW is close kin to rev-vdW-DF2, so their agreement shows little, and RPBE has no dispersion, so it binds large fragments too weakly. A star marks what is adsorbed. Each fragment is alone in its cell on a clean face, where a film that grows is crowded and rough. Energies are electronic, with no zero-point energy unless they say so. The slab is Mo84, with its lowest 42 atoms held, in a cell of 1.20 nm² by 27.5 Å, with a dipole correction. Its k-mesh is 2×2 shifted for structures and 3×3 shifted for energies, which are extrapolated from a Gaussian smearing of 0.2 eV. Each energy had a search for lower electronic states. rev-vdW-DF2's also tested for a magnet, and the other methods have spin only where it found one. Wavenumbers are with the slab held still, so by the reduced mass the stretch of a bond to one of its atoms is too low, by up to about half where that atom is much the lighter. Reactants and products are each at their lowest found, and apart, from runs that aren't among those timed here. Free molecules and solids were relaxed in rev-vdW-DF2 too, in cells and meshes of their own, and each method has one cutoff for them and the slab. Atoms count as bonded within 1.22 times the sum of their covalent radii plus 0.1 Å, and hollows of different stacking aren't told apart.", "search": "The learned potential PET-MAD began 18 scans and 40 guesses with the bonds half made, and refined the lowest, which it also tried at 24 other places. Another learned potential climbed from 32 copies of the lowest tops. DFT tried 2 of the lowest paths, and a lower one may exist. Moves between sites and conformers are taken to be faster than the step. One calculator jumped between all these structures, which is the likely cause of any warning on its trajectory's energy.", "known_errors": ["Against 15 barriers of small molecules on Ru, Rh, Ir and NiAl, derived from measurements (three are those of functionals that match molecular beams, one of them RPBE), the mean absolute error was 0.41 eV (46% of the mean size) in rev-vdW-DF2, 0.50 (55%) in r²SCAN+rVV10, 0.35 (39%) in optB88-vdW and 0.16 (18%) in RPBE. On average rev-vdW-DF2 put the 7 from the gas 0.56 eV (77%) too low, the 5 splittings on the surface 0.29 eV (31%) too low and the 3 recombinations 0.28 eV (22%) too high. In rev-vdW-DF2, 29 differences between them of over 0.2 eV (0.87 on average) were 58% off, and 86% had the right sign. So rev-vdW-DF2 missed our pass mark (0.2 eV and 25%, with differences under 50% off and 85% right in sign). RPBE met it. Trends between faces are barely tested. No measured case had a halogen, a precursor or a large ligand, or was on Mo or a silicide.", "A random 162 steps were searched again on PET-MAD alone, about three times as hard and from another seed. In rev-vdW-DF2 its top was over 0.1 eV lower (about 14% of a typical barrier) in 24, and that much higher in 11. Only 10 of the lower ones were converged saddles that lead to the products, and those were at most 0.5 eV lower.", "As a test of the program alone, VASP made r²SCAN+rVV10 single points on the same structures for 1099 steps of smaller fragments without spin. Its barriers differed from our DFT code's by a mean 0.004 eV (0.6% of their mean size), and by at most 0.03."], "outcome": "The top is a saddle that was converged on DFT's forces, with a negative curvature along its mode. DFT relaxations from its two sides gave the structures before and after it. Those could stop at 0.05 eV/Å, so either may be a shelf and no true minimum.", "top_above_the_reactants_eV": {"rev-vdW-DF2": 0.21, "r²SCAN+rVV10": 0.21, "optB88-vdW": 0.24, "RPBE": 0.21, "range": "0.03 eV, 14% of their mean size (0.03 eV without RPBE)"}, "top_above_the_free_molecule_eV": {"rev-vdW-DF2": -1.17, "r²SCAN+rVV10": -1.41, "optB88-vdW": -1.08, "RPBE": 0.07, "range": "1.48 eV, 159% of their mean size (0.33 eV without RPBE)", "signs": "differ, but only by RPBE's"}, "reaction_energy_eV": {"rev-vdW-DF2": -0.38, "r²SCAN+rVV10": -0.46, "optB88-vdW": -0.41, "RPBE": -0.4, "range": "0.08 eV, 19% of their mean size (0.08 eV without RPBE)", "signs": "agree"}, "rates": {"about": "By transition-state theory, at kT/h over the highest in free energy of the top and the two sides, with no tunnelling, diffusion or count of equivalent paths. Where two fragments meet, a constant is per site, and is to be multiplied by both coverages. The adsorbate's atoms vibrate harmonically on a rigid slab, with imaginary modes and those under 50 cm⁻¹ raised to that, which understates the entropy of what is loosely bound.", "°C": [200, 300, 400], "forward": {"rev-vdW-DF2_zero_point_change_to_the_top_eV": -0.12, "rev-vdW-DF2_prefactor_over_the_top_at_300_°C_per_s": "5.6e+12", "log10_rate_constant_per_s": {"rev-vdW-DF2": [11.8, 12.0, 12.1], "r²SCAN+rVV10": [11.7, 11.9, 12.1], "optB88-vdW": [11.4, 11.7, 11.9], "RPBE": [11.7, 11.9, 12.1], "range": [0.4, 0.3, 0.2], "range_without_RPBE": [0.4, 0.3, 0.2]}}, "backward": {"rev-vdW-DF2_zero_point_change_to_the_top_eV": 0.0, "rev-vdW-DF2_prefactor_over_the_top_at_300_°C_per_s": "3.7e+12", "log10_rate_constant_per_s": {"rev-vdW-DF2": [6.3, 7.4, 8.2], "r²SCAN+rVV10": [5.3, 6.6, 7.5], "optB88-vdW": [5.6, 6.8, 7.7], "RPBE": [6.0, 7.2, 8.0], "range": [1.0, 0.8, 0.7], "range_without_RPBE": [1.0, 0.8, 0.7]}}, "from_the_gas": {"about": "Of an ideal gas that is trapped at every collision, and then either leaves or takes this step, on 15 sites a nm².", "collisions_per_site_and_s_at_10_Pa": [11000.0, 9800.0, 9000.0], "log10_chance_per_collision": {"rev-vdW-DF2": [0.0, 0.0, 0.0], "r²SCAN+rVV10": [0.0, 0.0, 0.0], "optB88-vdW": [0.0, 0.0, 0.0], "RPBE": [-4.1, -4.1, -4.1], "range": [4.1, 4.1, 4.1], "range_without_RPBE": [0.0, 0.0, 0.0]}}}, "in_rev-vdW-DF2": {"apart": {"CH3C(CH2)CH3*": "C to 2 Mo (×2); C to 1 Mo; H to 1 Mo", "CH3C(CH2)CH2*": "C to 2 Mo (×2); C to 1 Mo", "H*": "H to 2 Mo"}, "along_the_path": {"before": {"eV_against_the_top_on_the_structures_mesh": -0.2, "parting_C5–H7_Å": 1.15, "bonded": "C to 2 Mo (×2); C to 1 Mo; H to 1 Mo"}, "top": {"eV_against_the_top_on_the_structures_mesh": 0.0, "parting_C5–H7_Å": 1.5, "bonded": "C to 2 Mo (×2); C to 1 Mo; H to 1 Mo"}, "after": {"eV_against_the_top_on_the_structures_mesh": -0.59, "parting_C5–H7_Å": 2.81, "bonded": "C to 2 Mo (×2); C to 1 Mo; H to 2 Mo"}}, "at_the_top": {"bonds_to_the_slab_Å": {"C1–Mo(s)": [2.26, 2.4], "C4–Mo(s)": [2.38, 2.54], "C5–Mo(s)": [2.31], "H7–Mo(s)": [1.83]}, "own_bonds_Å": {"C1–C4": 1.5, "C4–C5": 1.47, "C4–C9": 1.52}, "bader_charge_e": -0.88, "bader_charges_e": {"C1": -0.37, "C4": -0.19, "C5": -0.17, "C9": 0.03}, "work_function_eV": {"clean": 4.27, "with_it": 3.85}, "d_band_centre_of_the_bonded_atoms_when_clean_eV": -0.13, "largest_move_of_a_slab_atom_Å": 0.16, "wavenumbers_cm-1": "912i 77 106 145 184 228 309 350 394 412 447 567 577 780 869 947 964 1006 1012 1077 1090 1220 1237 1344 1351 1383 1393 1413 1601 2632 2826 2907 2949 2954 2973 3027", "structure_Å": "C1 0.00 0.00 1.56; H2 -0.98 -0.23 2.01; H3 0.75 -0.73 1.99; C4 0.45 1.40 1.82; C5 1.85 1.65 2.17; H6 2.00 2.43 2.93; H7 2.89 2.03 1.17; H8 2.45 0.75 2.38; C9 -0.57 2.28 2.53; H10 -0.31 3.35 2.47; H11 -1.58 2.19 2.09; H12 -0.64 2.00 3.60; Mo(s) -0.10 0.73 -0.57; Mo(s) 0.70 -1.74 0.06; Mo(s) 1.53 2.70 0.14"}}, "notes": ["No barrier was sought between the gas and its adsorbed state."], "run_times": ["a search for a fragment's poses with the learned potential PET-MAD (96 atoms): 364 s on 16 vCPUs (Intel Xeon).", "a search for a step's saddles with the learned potential PET-MAD (96 atoms): 733 s on 16 vCPUs (AMD EPYC).", "rev-vdW-DF2 search for a saddle and its ends in our DFT code, with the learned potential PET-MAD choosing the steps (96 atoms): 951 s on 16 vCPUs (AMD EPYC).", "rev-vdW-DF2 relaxation of a slab in our DFT code (84 atoms): 71 s on 16 vCPUs (Intel Xeon).", "rev-vdW-DF2 single point on a slab in our DFT code, with a search for lower electronic states, 3 runs (84 to 96 atoms): 73 to 1,393 s each on 16 vCPUs (AMD EPYC, Intel Xeon).", "r²SCAN+rVV10 single point on a slab in our DFT code, with a search for lower electronic states, 2 runs (84 to 96 atoms): 220 to 352 s each on 16 vCPUs (AMD EPYC).", "optB88-vdW single point on a slab in our DFT code, with a search for lower electronic states, 2 runs (84 to 96 atoms): 70 to 124 s each on 16 vCPUs (AMD EPYC).", "RPBE single point on a slab in our DFT code, with a search for lower electronic states, 2 runs (84 to 96 atoms): 80 to 105 s each on 16 vCPUs (AMD EPYC).", "searches for saddles and their ends with a learned potential, and not DFT (96 atoms): 18 s on one shared H100.", "rev-vdW-DF2 force constants of an adsorbate by finite differences in our DFT code, 2 runs (96 atoms): 745 to 899 s each on 16 vCPUs (AMD EPYC)."]}